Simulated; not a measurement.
{"formula": "MoRh5Pt2", "space_group": "Pbam", "property": "optical response and colour of a metal", "method": {"name": "r²SCAN", "program": "dft", "known_error": "In our tests on 21 metals, its reflectance near 633 nm missed the measured one by 4 percentage points in the median, but by 19 to 28 in copper, TiN and AuAl₂, and in an earlier test by 38 in VN."}, "notes": ["The spectrum is that of independent particles, without local fields or spin–orbit coupling. The free electrons' damping isn't calculated, but taken as 0.1 eV. The transitions between bands are smeared by 0.1 eV, and their lifetimes, which would smooth peaks and dips, are left out.", "A reflectance is a flat surface's at normal incidence, and the colour is that of its mirror reflection in daylight. They and ε are means over polarisations. The film is free-standing and has that mean ε, and the sunlight is AM1.5G. The sphere is far smaller than the wavelength, and a value for a range is a mean over photon energy.", "The lowest plasmon is taken as the first energy at which ε₁ rises through zero with an ε₂ under 2, or under 5 if that zero is sharp. The strongest peak of energy loss can lie far higher. Over 8 eV ε₁ often grazes zero, so the plasmon can be many eV wide, and another zero could have counted. Its energy hasn't been tested against measurement."], "values": {"unscreened_plasma_energy_of_free_electrons_eV": 4.58, "least_unscreened_plasma_energy_over_polarisations_eV": 4.11, "polarisation_of_plasmon_and_onset": "along a", "lowest_plasmon_eV": 9.13, "interband_onset_eV": null, "reflectance_percent": {"450 nm": 75, "550 nm": 76, "633 nm": 77, "650 nm": 77}, "permittivity_at_633_nm": {"ε1": -28, "ε2": 45}, "interband_ε2": {"0.5 eV": 197, "0.75 eV": 140, "1 eV": 93, "1.25 eV": 73, "1.5 eV": 63, "2 eV": 43, "3 eV": 20, "5 eV": 4.9}, "plasmonic_quality_−ε1/ε2_at_633_nm": 0.61, "colour_CIELAB": {"L*": 90, "a*": 0, "b*": 1, "C*": 1}, "sunlight_absorbed_by_an_opaque_piece_percent": 23, "daylight_through_a_10_nm_film_percent": 8, "width_of_hyperbolic_range_eV": 0.0, "absorption_of_a_small_sphere_in_water_um2_per_um3": {"400 to 700 nm": 6.5, "700 to 1350 nm": 1.8}, "mean_interband_ε2_from_800_to_2500_nm": 106}, "structure": {"cell": {"a": 5.412, "b": 10.911, "c": 3.867}, "sites": [["Mo", "2a", 0, 0, 0], ["Rh", "2c", 0, 0.5, 0], ["Rh", "4g", 0.0037, 0.2425, 0], ["Rh", "4h", 0.242, 0.8778, 0.5], ["Pt", "4h", 0.2469, 0.6239, 0.5]], "relaxed_in": "r²SCAN", "starting_structure": "a calculated one from the Alexandria database"}, "ground_state": {"method": "r²SCAN", "program": "dft", "energy_above_hull_meV_per_atom": 43, "magnetic_order": "none"}, "notes_on_the_results": {"notes": ["The free electrons' plasma energy is 4.58 eV (5.2 along a, 4.4 along b and 4.1 along c). The plasmon is given for light polarised along a, where the crystal conducts best. With the transitions between bands, the lowest plasmon lies at 9.13 eV, where that polarisation's ε₁ rises through zero and ε₂, with the free electrons' part, is 1.8.", "For light polarised along a, the ε₂ of the transitions between bands is already over 1 at 0.3 eV, the lowest energy that is looked at, so no onset is given. A clear window, in which it stays under 1 just above the plasmon, is looked for only where the plasmon lies under 5 eV.", "The absorption of a small sphere of it in water has no strong, clear peak between 0.5 and 5 eV, but rises to 76 μm² per μm³ by 5 eV. The sphere's plasmon needs ε₁ near −3.5 and a small ε₂."]}, "run_times": {"this_property": ["r²SCAN single point with independent-particle optics (16 atoms, 252 k-points, 126-point k-mesh for the optics, 291 bands, k·p interpolation between the k-points): 5.2 min on 4 vCPUs (Intel Xeon)."]}}